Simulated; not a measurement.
{"formula": "CuInCr4S8", "space_group": "F-43m", "property": "surface energy and band edges", "of": {"face": "(2 1 0)", "terminations": ["S, with CrS (out of CrS2) at 0.29 Å, Cu at 0.76 Å, S (out of CrS2) at 1.26 Å, CrS at 1.36 Å and In at 1.89 Å beneath it as cut", "S, with CrS (out of CrS2) at 0.29 Å, S (out of CrS2) at 1.26 Å, CrS at 1.36 Å and In at 1.89 Å beneath it as cut"]}, "method": {"name": "r²SCAN on a slab", "program": "dft"}, "notes": ["The cut isn't flat, but goes round some atoms.", "The cut breaks 10.6 Cr–S (2.44 Å) and 3.5 Cu–S (2.31 Å) bonds per nm², for the two new faces together.", "The slab's two sides differ, so its energy and stress are their means, and any pair of numbers is in the order of the terminations.", "The slab is bare and stoichiometric. A learned potential (PET-OMat) chose its cut.", "The remaining notes are on the crystal's structure and ground state.", "r²SCAN can choose the wrong magnetic order, or give one to a crystal that really has none."], "caution": "Some of these results are doubtful; see the notes after them.", "values": {"mean_surface_energy_J_per_m2": null, "ionisation_energy_eV": null, "electron_affinity_eV": null}, "structure": {"cell": {"a": 10.073}, "sites": [["Cu", "4a", 0, 0, 0], ["In", "4c", 0.25, 0.25, 0.25], ["Cr", "16e", 0.6304, 0.6304, 0.6304], ["S", "16e", 0.3897, 0.3897, 0.3897], ["S", "16e", 0.8676, 0.8676, 0.8676]], "relaxed_in": "r²SCAN", "starting_structure": "a calculated one from the Materials Cloud three-dimensional crystals database, as copied in the data set Massive Atomic Diversity", "slab": {"atoms": 140, "thickness_A": 22.5, "surface_cell": {"a": 10.09, "b": 12.32, "gamma": 65.8}}}, "ground_state": {"method": "r²SCAN", "program": "dft", "energy_above_hull_meV_per_atom": 0, "magnetic_order": "antiferromagnetic"}, "notes_on_the_results": {"notes": ["As cut, the slab has an electric field inside, from a polar cut or from charge that passes between its sides, and it wasn't relaxed. Another termination of this face needn't have one. Such a field tilts a slab's levels, and makes its energy depend on its thickness. So its figures are unreliable, and none is given as a value.", "The remaining notes are on the crystal's structure and ground state.", "In its magnetic order, a distortion strains the crystal by up to 0.3% and shifts atoms by up to 0.01 Å, which is averaged out in the structure that is given.", "Without a U, the gap in r²SCAN of a compound with moments on an open d shell can be several times too narrow."], "on_the_method": {"known_error": "None applies, since it gives no value."}}, "run_times": {"this_property": ["The learned potential PET-OMat, first guess at the structure, which DFT may not use (28 atoms): 8 s on 4 vCPUs (Intel Xeon).", "The learned potential PET-OMat, screening and relaxations of candidate slabs, 7 runs: from 12 s (at most 96 atoms) to 2.7 min (at most 200 atoms, 2 faces) on 16 vCPUs (Intel Xeon), summing to 11 min.", "r²SCAN single point, 20 runs (spin-polarised): from 24 s (28 atoms, 60 k-points) to 9.0 min (168 atoms, 6 k-points, cell with vacuum) on 16 vCPUs (AMD EPYC), summing to 61 min.", "r²SCAN single point, 4 runs (28 atoms, spin-polarised): from 23 s (3×3×3 k-mesh) to 42 s (32 k-points) on 4 vCPUs (AMD EPYC), summing to 2.3 min.", "r²SCAN single point, 4 runs (spin-polarised, cell with vacuum): from 17 min (168 atoms, 20 k-points) to 56 min (140 atoms, 30 k-points) on 32 vCPUs (Intel Xeon), summing to 2.2 h.", "r²SCAN relaxation in a fixed cell, 4 runs (spin-polarised, cell with vacuum, 5 steps): from 73 s (56 atoms, 6 k-points) to 5.1 min (168 atoms, 4 k-points) on 16 vCPUs (AMD EPYC), summing to 13 min.", "r²SCAN single point with band energies, 2 runs (bands at 14 k-points, spin-polarised, cell with vacuum): 4.9 min (84 atoms, 12 k-points) and 18 min (168 atoms, 6 k-points) on 16 vCPUs (AMD EPYC).", "r²SCAN single point with band energies (28 atoms, 18 k-points, bands at 1 k-point, spin-polarised): 23 s on 4 vCPUs (AMD EPYC).", "HSE06 single point with band energies (28 atoms, 18 k-points, bands at 1 k-point, spin-polarised): 73 s on 16 vCPUs (AMD EPYC).", "HSE06 single point (56 atoms, 6 k-points, spin-polarised, cell with vacuum): 63 min on 32 vCPUs (AMD EPYC).", "HSE06 single point, out of memory (112 atoms, 4 k-points, spin-polarised, cell with vacuum): 26 s on 16 vCPUs (AMD EPYC).", "Together these used 133 vCPU-hours.", "These runs were for 7 cuts of its faces together."]}}